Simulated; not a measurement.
{"formula": "SrCaSi", "space_group": "Pnma", "property": "electric field gradients and quadrupole couplings", "method": {"name": "r²SCAN", "program": "dft", "known_error": "In our tests on 74 crystals, 83 quadrupole couplings of various elements lay typically 10% from the measured ones, and within 25% four times in five, though small ones can be far off."}, "notes": ["The gradients are for atoms at rest. Vzz is the tensor's principal value of largest size. A coupling is the size of eQVzz/h, for the isotope's tabulated quadrupole moment Q (Stone, IAEA, INDC(NDS)-0833, 2021)."], "caution": "Some of these results are doubtful; see the notes after them.", "values": {"sites": {"Sr": {"Vzz_1e21_V_per_m2": 3.08, "asymmetry": 0.53, "isotope": "87Sr", "quadrupole_coupling_size_MHz": 22.7, "highest_NQR_line_MHz": 3.7}, "Ca": {"Vzz_1e21_V_per_m2": 0.83, "asymmetry": 0.34, "Vzz_axis": "along a (towards a neighbouring Si)", "isotope": "43Ca", "quadrupole_coupling_size_MHz": 0.82, "highest_NQR_line_MHz": 0.174}, "Si": {"Vzz_1e21_V_per_m2": -0.47, "asymmetry": 0.84}}}, "structure": {"cell": {"a": 8.096, "b": 4.934, "c": 9.1}, "sites": [["Sr", "4c", 0.0216, 0.25, 0.1793], ["Ca", "4c", 0.1475, 0.25, 0.5744], ["Si", "4c", 0.2681, 0.25, 0.8949]], "relaxed_in": "r²SCAN", "starting_structure": "a measured one from the Crystallography Open Database"}, "ground_state": {"method": "r²SCAN", "program": "dft", "energy_above_hull_meV_per_atom": 0, "magnetic_order": "none"}, "notes_on_the_results": {"notes": ["Where the asymmetry is near 1, Vzz's sign and axis say little.", "The remaining notes are on the crystal's structure and ground state.", "At its size, the gap in r²SCAN is typically 20 to 40% too narrow, by our tests, and can be under half the real one."]}, "run_times": {"this_property": ["r²SCAN single point with electric field gradients (12 atoms, 108 k-points): 7 s on 4 vCPUs (AMD EPYC)."]}}